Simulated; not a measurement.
{"material": "amorphous Ga₄₂Si₃₀W₂₀In₈ oxide", "nominal_atomic_percent": {"Ga": 14.24, "In": 2.71, "O": 66.1, "Si": 10.17, "W": 6.78}, "how_its_cells_were_made": "The learned potential PET-MAD-S 1.6 cooled 6 melts of about 102 atoms (starting temperature 3400 to 4000 K) at 76 to 87 K/ps, with its pressure corrected to DFT's, to 45% of their starting temperature, and then to 300 K in a few ps. VASP, in r²SCAN+rVV10 without spin, then relaxed each glass's atoms and volume at 0 K. Springs kept the hot anions from pairing. So fast a quench leaves more disorder than a real glass has, and the composition may really crystallise or unmix.", "cell": "Number 2 of 6. One cell's values scatter about the glass's.", "atoms_in_the_cell": {"Ga": 14, "In": 2, "O": 67, "Si": 11, "W": 7}, "structure": {"method": "A learned potential's quench, last relaxed in r²SCAN+rVV10 by our DFT code.", "cubic_cell_side_angstrom": 11.643, "positions_angstrom": {"Ga": [[4.42, 3.06, 9.85], [11.24, 3.85, 8.0], [0.63, 11.25, 6.48], [9.78, 4.2, 3.05], [4.82, 5.31, 3.15], [7.05, 6.05, 6.34], [7.31, 1.09, 9.8], [6.42, 10.16, 0.19], [6.73, 3.81, 8.0], [2.42, 5.67, 10.42], [10.74, 8.55, 2.52], [5.18, 1.24, 0.47], [6.8, 0.94, 6.66], [9.62, 10.36, 8.2]], "In": [[10.82, 1.01, 9.5], [5.59, 6.52, 9.15]], "O": [[10.71, 7.35, 5.31], [9.2, 5.52, 4.06], [2.24, 9.9, 11.09], [8.75, 7.26, 9.71], [10.22, 9.44, 0.86], [8.52, 4.76, 10.52], [0.54, 4.76, 6.72], [0.71, 5.13, 0.32], [9.81, 8.93, 7.16], [10.35, 9.48, 9.75], [7.59, 5.53, 8.21], [0.21, 7.2, 2.03], [8.98, 3.94, 1.38], [5.34, 6.41, 6.95], [3.37, 2.17, 8.73], [4.29, 6.32, 4.56], [4.22, 4.17, 6.08], [0.49, 9.56, 5.96], [9.44, 2.68, 4.11], [8.67, 7.14, 0.83], [10.42, 0.87, 2.18], [10.94, 11.56, 7.74], [1.47, 5.4, 8.97], [3.74, 8.26, 1.27], [10.03, 2.94, 9.62], [6.38, 8.75, 1.47], [5.62, 1.87, 5.71], [2.74, 6.29, 6.81], [8.44, 0.63, 5.87], [2.02, 0.52, 7.17], [10.08, 2.8, 6.84], [7.94, 9.4, 11.07], [6.21, 6.57, 11.2], [0.65, 2.4, 8.54], [8.01, 7.25, 5.55], [9.22, 8.14, 3.37], [6.23, 11.2, 10.0], [6.81, 4.17, 6.15], [4.98, 9.28, 10.79], [1.31, 0.21, 0.89], [7.14, 2.06, 8.15], [1.81, 7.2, 11.42], [8.3, 1.84, 11.28], [5.32, 4.42, 8.98], [5.55, 3.78, 3.8], [4.56, 2.7, 1.31], [6.39, 6.04, 2.42], [5.82, 2.11, 10.55], [6.18, 10.98, 7.28], [0.02, 10.12, 2.7], [6.23, 8.43, 8.58], [3.69, 0.46, 11.35], [1.53, 0.5, 9.85], [10.23, 5.31, 8.51], [3.81, 10.03, 8.52], [10.9, 7.2, 11.19], [0.47, 7.41, 7.49], [3.76, 7.0, 10.05], [3.59, 5.11, 1.84], [8.75, 0.1, 9.06], [3.39, 4.17, 11.04], [11.52, 4.07, 2.64], [10.67, 11.61, 11.25], [11.09, 2.89, 0.26], [11.36, 0.76, 5.19], [6.29, 0.01, 1.12], [1.93, 3.06, 1.27]], "Si": [[1.98, 1.43, 8.48], [8.92, 5.74, 9.24], [2.23, 11.57, 11.21], [1.27, 5.99, 7.45], [9.3, 7.05, 4.56], [0.43, 6.73, 0.54], [5.48, 3.42, 5.34], [4.06, 5.81, 6.05], [11.2, 8.35, 6.51], [3.4, 3.73, 1.05], [0.48, 3.75, 1.22]], "W": [[9.32, 3.28, 11.34], [6.92, 7.1, 1.09], [9.87, 1.68, 5.5], [11.22, 11.28, 1.31], [5.51, 10.06, 8.7], [9.52, 8.51, 10.96], [3.39, 8.48, 11.28]]}}, "density": {"method": "The volume that VASP's r²SCAN+rVV10 gave after the learned potential's quench.", "known_error": "It was 4% from the measured density (root mean square) in 45 oxide glasses and dense films.", "caution": "Some of these results are doubtful; see the notes after them.", "g_per_cm3": 4.08, "notes_on_the_results": {"caution": ["In this cell, 7.4% of the volume lies over 2.2 Å from any atom, where another cell of this glass has 1%. Such holes can put the density, the conductivity and the dielectric constants far under a dense film's."]}}, "thermal_conductivity": {"method": "Calculated by the harmonic theory of Allen and Feldman, in r²SCAN+rVV10 without spin, by our plane-wave PAW DFT code. That relaxed the cell's atoms again at its volume, to 0.003 eV/Å, and found its force constants by perturbation theory, at 500 eV and Γ. They were interpolated to 4×4×4 wavevectors, with the long-ranged forces of the Born charges. A mode's diffusivity sums its couplings to the others by the heat flux, and we gave that sum's delta function a Gaussian's standard deviation of 1.2 meV, which is four spacings of the lower half of the modes. The modes have Bose–Einstein statistics, and the structure is frozen at every temperature. Anharmonicity, the long free paths of sound waves, any electrons' heat and a film's interfaces are left out.", "known_error": "It usually reads low, and it failed its check on films. For about 55 bulk oxide glasses at room temperature, it gave a median 0.8 of the measured value, and 0.65 to 1.1 for eight in ten. About a quarter of those were measured as diffusivities, which we multiplied by our own heat capacities. For 19 oxide and nitride films the median was 0.8 too, but that range was 0.5 to 1.6, and it predicted the changes between one laboratory's films no better than assuming none. In–Zn and In–Ga–Zn oxides read 0.45 to 0.75, and no oxide of Hf or Zr could be checked. Other temperatures are nearly unchecked, and the cold values can be much lower still, as Si₃N₄'s was at 100 K.", "at_300_k_w_per_m_k": 0.467, "along_x_y_and_z_at_300_k_w_per_m_k": [0.47, 0.532, 0.401], "by_temperature_w_per_m_k": {"100 K": 0.288, "150 K": 0.363, "200 K": 0.41, "250 K": 0.443, "300 K": 0.467, "400 K": 0.502, "500 K": 0.523, "600 K": 0.537}}, "dielectric_response": {"method": "Perturbation theory in r²SCAN+rVV10 by our DFT code, on a shifted 2×2×2 mesh, with the ions' part from the harmonic modes at Γ. One soft mode can dominate that part in a cell.", "known_error": "These weren't themselves checked against measurements. In 356 oxide cells both constants were a median 2% above those of a method in VASP, whose static constant erred by about 25% against measured oxides. That one was 1.6 to 1.8 times too high for five of nine films with much La or Zr, and only 0.4 to 0.6 of the four highest measured constants, those of Nb₂O₅, SrTa₂O₆, LaLuO₃ and a bismuth borate.", "electronic_dielectric_constant": 2.74, "static_dielectric_constant": 6.85, "mean_born_charges_e": {"Ga": 2.9, "In": 3.31, "O": -1.72, "Si": 3.31, "W": 4.48}}, "run_times": ["r²SCAN+rVV10 relaxation, perturbation theory with a field and Allen–Feldman sums in our DFT code (101 atoms): 741 s on 16 vCPUs (AMD EPYC)."]}